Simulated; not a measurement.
{"formula": "PaNiAs", "space_group": "P-6m2", "property": "plasma frequency and Fermi velocity", "method": {"name": "r²SCAN", "program": "The DFT code and BoltzTraP2 26.3.1", "known_error": "In our tests on 28 metals, its plasma frequencies missed the measured ones by 13% in the median and were mostly too high, most of all in the magnets Fe and FeSn, at 1.7 and 2.6 times the measured."}, "notes": ["BoltzTraP2 interpolated the bands from 4800 irreducible k-points. The sums over the Fermi surface are at 300 K, without spin–orbit coupling. The plasma frequency is Drude's, unscreened. All electrons are taken to have one mean free path λ, which isn't calculated. Correlations that make electrons heavier are left out.", "In reality an actinide's 5f bands are much changed by spin–orbit coupling and by correlation, which are left out, so these figures are only a rough guide wherever those bands reach the Fermi level.", "The remaining notes are on the crystal's structure and ground state.", "Few compounds of Pa have been made, so a missing competing phase is likelier than usual.", "DFT can miss strong correlation in the 5f bands of protactinium, so the real states at the Fermi level may be quite different."], "caution": "Some of these results are doubtful; see the notes after them.", "values": {"plasma_frequency_eV": 0.49, "rms_fermi_velocity_1e5_m_per_s": 1.31, "resistivity_times_mean_free_path_1e-16_ohm_m2": 290, "lowest_plasma_frequency_eV": 0.45, "highest_plasma_frequency_eV": 0.57, "resistivity_times_mean_free_path_along_best_axis_1e-16_ohm_m2": 230, "resistivity_times_mean_free_path_along_worst_axis_1e-16_ohm_m2": 333}, "structure": {"cell": {"a": 3.99, "c": 3.917}, "sites": [["Pa", "1a", 0, 0, 0], ["Ni", "1d", "1/3", "2/3", 0.5], ["As", "1f", "2/3", "1/3", 0.5]], "relaxed_in": "r²SCAN", "starting_structure": "a calculated one from the Open Quantum Materials Database"}, "ground_state": {"method": "r²SCAN", "program": "dft", "energy_above_hull_meV_per_atom": 0, "magnetic_order": "none"}, "notes_on_the_results": {"notes": ["The plasma frequency is 0.45 eV in the ab plane and 0.57 along c, with a root mean square of 0.49. On their own k-mesh, these sums have 0.098 states per eV and atom at the Fermi level.", "The resistivity times λ is 333 × 10⁻¹⁶ Ω m² in the ab plane and 230 along c, with a harmonic mean of 290.", "In this method it has few carriers, whose number rests on a slight overlap of the bands, so these figures are only rough.", "The remaining notes are on the crystal's structure and ground state.", "The ground state's bands, in r²SCAN, touch or overlap only slightly, and that functional can close a real gap.", "Spin–orbit coupling takes the ground state's density of states at the Fermi level from 0.19 to 0.26 per eV per atom."]}, "run_times": {"this_property": ["r²SCAN single point with band energies, 7 runs (3 atoms, 10×10×10 k-mesh): from 9 s to 16 s (both of those: bands at 320 k-points) on 4 vCPUs (Intel Xeon), summing to 83 s.", "r²SCAN single point with band energies, 3 runs (3 atoms, 10×10×10 k-mesh): from 9 s to 17 s (both of those: bands at 2,400 k-points) on 16 vCPUs (Intel Xeon), summing to 42 s.", "BoltzTraP2, band interpolation and Boltzmann transport, 4 runs (3 atoms, 3 bands): from 4 s (133 irreducible k-points) to 24 s (1,836 irreducible k-points) on 4 vCPUs (Intel Xeon), summing to 39 s.", "BoltzTraP2, band interpolation and Boltzmann transport (3 atoms, 3 bands, 4,800 irreducible k-points): 2.8 min on 32 vCPUs (AMD EPYC).", "Together these used 1.8 vCPU-hours."]}}